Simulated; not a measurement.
{"material": "ZrCu₅ on SiGe(001)", "family": "metallic compounds on silicon and germanium", "design": {"semiconductor": "SiGe", "face": "(001)", "contact": "ZrCu5"}, "name": "ZrCu₅ on SiGe(001)", "semiconductor": "SiGe", "semiconductor_face": "(001)", "contact": "ZrCu5", "contact_structure": "relaxed from COD 1524372", "contact_space_group": "F-43m", "spin": "none, so any magnetic order is left out", "terminating_element": null, "segregated_element": null, "method": "Periodic cells of alternating semiconductor and contact, each with two interfaces and its own orientation of the contact, which takes the strain. The learned potential PET-MAD chose each cell's endings and arrangement. Our DFT code then relaxed all but the semiconductor's middle in r²SCAN (PAW, 480 eV). A barrier joins r²SCAN's Fermi level to the bulk's HSE06 band edges through the electrostatic potential in that middle, with spin–orbit coupling in the valence edge. It and the interface energy are means of the cell's two interfaces. The interface energy is against the bulk semiconductor and the strained contact, whose strain energy is the learned potential's, at the chemical potentials given, which are in the middle of any range that is left free, and against the pure element for any added atoms. That with no reservoir has each cell at the potentials that favour it least, of those that the two crystals allow. A relaxation has settled once its forces are under 0.12 eV/Å and the next step promises under 0.03 eV, or once they are under 0.35 eV/Å and two steps have gained under 0.03 eV.", "check_against_measurements": {"summary": "This method failed its comparison with measurements on such contacts. Against published barriers of 12 compound contacts on Si and Ge, half of them sputtered nitrides and most with one reading, it was 0.30 eV off (root mean square). The difference between two contacts was 0.36 eV off, which is worse than the 0.26 eV of predicting none, and had the right sign in only 7 of 18 pairs that differ by 0.2 eV or more. Three of the nitrides, including the worst miss, had an amorphous layer at the interface, which the calculation lacks, but it fails without them too. SiGe and interface energies are unchecked. So these values are this method's, and aren't known to be a real contact's.", "properties": {}}, "notes": ["every interface is clean and at 0 K; the search lets the outer 3 to 4 Å of each crystal mix, which for a reactive metal can take up most or all of the contact, as that may be only 11 Å thick", "the search is short and can miss the lowest arrangement, and the barriers have no image lowering or band bending", "the k-mesh is shifted to leave out the zone's centre, so states at a band's very edge aren't sampled; a negative barrier means that the Fermi level lies in the band, and its size is rough", "VASP supplied the band edges' small steps from the k-mesh to the true extrema, and the spin–orbit shift", "SiGe is an ordered crystal, which stands for the alloy with equal parts"], "caution": "Some of these results are doubtful; see the notes after them.", "electron_barrier_eV": 0.37, "hole_barrier_eV": 0.66, "hse06_band_gap_eV": 1.03, "interface_energy_J_per_m2": 0.26, "interface_energy_with_no_reservoir_J_per_m2": 0.46, "values_are": "means over the cells", "cells_without_a_result": 0, "barrier_standard_error_eV": 0.08, "barrier_standard_error_is": "from the 0.14 eV by which such a contact's cells usually scatter", "chemical_potentials_against_the_elements_eV": {"Si": 0.01, "Ge": 0.01, "Zr": -0.43, "Cu": -0.08}, "cells": [{"contact_face": "(111)", "contact_strains_percent": [-2.5, -6.2], "area_angstrom2": 92.2, "formula": "Cu80Ge48Si53Zr22", "electron_barrier_eV": 0.36, "hole_barrier_eV": 0.67, "interface_energy_J_per_m2": 0.11, "rough_electron_barriers_at_the_semiconductors_upper_and_lower_faces_from_the_field_in_its_middle_eV": [0.58, 0.15], "depth_of_the_deepest_atom_whose_bonding_differs_from_the_bulks_angstrom": 4.2, "k_mesh": [4, 2, 1], "largest_force_eV_per_angstrom": 0.056, "relaxation_settled": true, "thickest_mixed_layer_angstrom": 4.9, "contact_atoms": 102, "contact_atoms_over_3.6_angstrom_from_the_semiconductors": 41, "structure_from_the_learned_potential": {"lattice_angstrom": [[-7.841, 0.0, 0.0], [-3.921, -11.762, 0.0], [0.767, 4.099, 37.386]], "species": ["Cu", "Cu", "Cu", "Cu", "Cu", "Cu", "Si", "Cu", "Cu", "Cu", "Cu", "Cu", "Cu", "Cu", "Si", "Si", "Cu", "Cu", "Zr", "Cu", "Cu", "Si", "Si", "Cu", "Cu", "Cu", "Ge", "Cu", "Cu", "Cu", "Cu", "Zr", "Zr", "Ge", "Zr", "Zr", "Zr", "Ge", "Ge", "Cu", "Ge", "Ge", "Si", "Si", "Si", "Si", "Si", "Si", "Ge", "Ge", "Ge", "Ge", "Ge", "Ge", "Si", "Si", "Si", "Si", "Si", "Si", "Ge", "Ge", "Ge", "Ge", "Ge", "Ge", "Si", "Si", "Si", "Si", "Si", "Si", "Ge", "Ge", "Ge", "Ge", "Ge", "Ge", "Si", "Si", "Si", "Si", "Si", "Si", "Ge", "Ge", "Ge", "Ge", "Ge", "Ge", "Si", "Si", "Si", "Si", "Si", "Si", "Ge", "Ge", "Ge", "Ge", "Ge", "Ge", "Si", "Si", "Si", "Si", "Si", "Si", "Ge", "Ge", "Ge", "Ge", "Ge", "Ge", "Si", "Si", "Si", "Si", "Si", "Si", "Cu", "Ge", "Ge", "Ge", "Ge", "Ge", "Zr", "Ge", "Si", "Zr", "Cu", "Si", "Cu", "Zr", "Cu", "Cu", "Si", "Si", "Si", "Zr", "Zr", "Zr", "Si", "Cu", "Cu", "Cu", "Cu", "Cu", "Cu", "Cu", "Cu", "Cu", "Cu", "Cu", "Cu", "Cu", "Cu", "Cu", "Cu", "Cu", "Cu", "Cu", "Cu", "Cu", "Cu", "Cu", "Cu", "Cu", "Zr", "Zr", "Zr", "Zr", "Zr", "Cu", "Cu", "Cu", "Cu", "Cu", "Cu", "Cu", "Cu", "Cu", "Cu", "Cu", "Cu", "Cu", "Cu", "Cu", "Cu", "Cu", "Cu", "Cu", "Cu", "Cu", "Cu", "Cu", "Cu", "Cu", "Zr", "Zr", "Zr", "Zr", "Zr"], "cartesian_positions_angstrom": [[-6.287, -4.451, -15.949], [-6.056, -9.195, -15.865], [-3.004, -3.073, -15.693], [-9.912, -11.546, -15.844], [-2.625, -6.854, -15.688], [-3.61, -0.813, -15.303], [-7.303, -2.056, -15.347], [-3.483, -9.51, -15.138], [-8.005, -6.346, -15.17], [-4.152, -5.104, -14.943], [-7.947, -10.309, -14.819], [-4.079, -11.787, -14.496], [-4.778, -7.605, -14.353], [-5.075, -2.79, -14.403], [-1.971, -4.705, -14.073], [-7.053, -8.131, -13.905], [-9.44, -8.325, -13.884], [-7.637, -3.936, -13.989], [-1.772, -1.913, -13.57], [-6.031, -5.733, -13.508], [-5.726, -10.255, -13.506], [-9.939, -10.769, -13.513], [-4.128, -0.626, -12.989], [-3.162, -6.391, -12.912], [-6.542, -1.62, -12.977], [-8.374, -6.287, -12.744], [-3.69, -8.941, -12.619], [-4.377, -4.171, -12.463], [-7.949, -9.861, -12.383], [-4.029, -11.53, -12.156], [-6.807, -3.911, -11.754], [-5.949, -7.934, -11.387], [-1.818, -4.055, -11.321], [-4.003, -2.324, -10.83], [-9.732, -7.881, -10.822], [-6.292, -11.768, -10.888], [-9.556, -11.718, -10.81], [-7.912, -1.864, -10.825], [-3.939, -5.878, -10.61], [-3.96, -9.871, -10.376], [-7.713, -5.846, -10.464], [-7.85, -9.656, -10.016], [-5.952, -2.072, -9.211], [-1.984, -2.045, -9.138], [-5.779, -5.912, -9.048], [-1.953, -5.827, -9.055], [-5.703, -9.734, -8.97], [-10.069, -9.803, -8.885], [-1.966, -0.037, -7.672], [-5.897, -3.928, -7.69], [-5.871, -0.106, -7.65], [-1.956, -3.907, -7.606], [-9.806, -7.802, -7.59], [-5.85, -7.806, -7.558], [-7.832, -7.834, -6.231], [-7.823, -3.921, -6.246], [-3.909, -7.824, -6.204], [-3.95, -3.91, -6.259], [-3.914, -0.01, -6.264], [-0.003, -0.021, -6.278], [-7.841, -5.881, -4.852], [-7.841, -1.96, -4.852], [-3.921, -5.881, -4.852], [-3.921, -1.96, -4.852], [-7.841, -9.802, -4.852], [-3.921, -9.802, -4.852], [-5.881, -9.802, -3.465], [-5.881, -5.881, -3.465], [-9.802, -9.802, -3.465], [-1.96, -5.881, -3.465], [-1.96, -1.96, -3.465], [-5.881, -1.96, -3.465], [-5.881, -7.841, -2.079], [-5.881, -3.921, -2.079], [-9.802, -7.841, -2.079], [-1.96, -3.921, -2.079], [-5.881, -11.762, -2.079], [-9.802, -11.762, -2.079], [-3.921, -11.762, -0.693], [-3.921, -7.841, -0.693], [-7.841, -11.762, -0.693], [-7.841, -7.841, -0.693], [-7.841, -3.921, -0.693], [-3.921, -3.921, -0.693], [-3.921, -9.802, 0.693], [-3.921, -5.881, 0.693], [-7.841, -9.802, 0.693], [-7.841, -5.881, 0.693], [-7.841, -1.96, 0.693], [-3.921, -1.96, 0.693], [-5.881, -1.96, 2.079], [-9.802, -9.802, 2.079], [-1.96, -1.96, 2.079], [-5.881, -9.802, 2.079], [-5.881, -5.881, 2.079], [-1.96, -5.881, 2.079], [-9.802, -11.762, 3.465], [-9.802, -7.841, 3.465], [-5.881, -11.762, 3.465], [-5.881, -7.841, 3.465], [-5.881, -3.921, 3.465], [-1.96, -3.921, 3.465], [-3.921, -3.921, 4.852], [-7.841, -11.762, 4.852], [-7.841, -3.921, 4.852], [-3.921, -11.762, 4.852], [-3.921, -7.841, 4.852], [-7.841, -7.841, 4.852], [-3.969, -1.933, 6.29], [-7.893, -9.806, 6.215], [-7.819, -1.978, 6.272], [-4.016, -9.823, 6.175], [-3.843, -5.888, 6.236], [-7.764, -5.845, 6.254], [-9.945, -10.021, 7.536], [-5.774, -5.915, 7.634], [-1.94, -1.814, 7.66], [-5.906, -9.86, 7.625], [-9.72, -5.623, 7.621], [-5.994, -2.147, 7.908], [-3.945, -1.377, 8.87], [-5.806, -11.682, 9.258], [-2.411, -3.695, 9.047], [-3.156, -8.639, 9.483], [-5.239, -4.189, 9.234], [-5.552, -7.886, 8.981], [-8.059, -9.439, 9.318], [-9.811, -11.753, 9.182], [-9.187, -6.936, 9.427], [-6.754, -2.012, 10.798], [-1.883, -2.65, 11.341], [-1.09, -0.457, 11.722], [-9.843, -7.788, 11.548], [-3.849, -0.246, 11.332], [-5.794, -9.763, 11.627], [-5.783, -4.558, 11.557], [-4.229, -2.818, 11.8], [-8.192, -4.381, 11.793], [-4.397, -7.794, 11.853], [-2.992, -5.295, 11.201], [-10.732, -10.499, 11.529], [-7.012, -6.956, 11.123], [-8.166, -9.412, 11.998], [-8.256, -2.143, 13.474], [-5.561, -1.783, 13.507], [-2.974, -1.806, 13.638], [-5.88, -11.182, 13.684], [-8.394, -6.456, 13.551], [-5.614, -6.457, 13.562], [-6.88, -4.261, 13.737], [-4.341, -4.28, 13.671], [-3.096, -6.642, 13.686], [-9.681, -4.235, 13.656], [-4.346, -9.139, 13.735], [-8.601, -11.072, 13.736], [-9.605, -8.756, 13.788], [-6.839, -8.687, 13.749], [-7.186, 0.049, 13.782], [-7.014, -2.664, 15.56], [-3.158, -0.341, 15.61], [-10.88, -9.827, 15.586], [-7.028, -7.317, 15.666], [-3.086, -5.078, 15.64], [-0.645, -0.406, 15.669], [-8.282, -9.684, 15.683], [-4.464, -7.437, 15.626], [-8.341, -5.042, 15.64], [-4.408, -2.711, 15.582], [-5.703, -5.053, 16.241], [-1.813, -2.721, 16.238], [-5.734, -0.372, 16.183], [-5.712, -9.764, 16.278], [-9.646, -7.378, 16.271], [-5.726, -2.716, 17.786], [-1.808, -0.368, 17.945], [-9.63, -9.766, 17.758], [-5.724, -7.416, 17.973], [-9.65, -5.045, 17.918], [-7.69, -1.521, 17.789], [-7.663, -10.942, 17.81], [-3.757, -8.584, 17.819], [-7.674, -6.202, 17.877], [-3.765, -3.884, 17.862], [-7.696, -3.862, 17.834], [-3.769, -1.539, 17.816], [-11.603, -10.951, 17.79], [-7.674, -8.559, 17.881], [-3.771, -6.243, 17.859], [-5.74, -5.05, 19.111], [-1.822, -2.681, 19.158], [-5.714, -0.369, 19.003], [-5.688, -9.808, 19.199], [-9.652, -7.373, 19.115], [-7.06, -2.609, 19.852], [-3.172, -0.449, 19.971], [-10.945, -9.789, 19.796], [-7.11, -7.247, 20.04], [-3.206, -5.109, 19.951], [-4.403, -7.558, 20.502], [-8.312, -4.854, 20.452], [-4.476, -2.733, 20.392], [-0.384, -0.31, 20.489], [-8.304, -9.798, 20.215]]}, "structure_relaxed_in_r2scan": {"lattice_angstrom": [[-7.841, 0.0, 0.0], [-3.921, -11.762, 0.0], [0.795, 4.334, 37.346]], "species": ["Cu", "Cu", "Cu", "Cu", "Cu", "Cu", "Si", "Cu", "Cu", "Cu", "Cu", "Cu", "Cu", "Cu", "Si", "Si", "Cu", "Cu", "Zr", "Cu", "Cu", "Si", "Si", "Cu", "Cu", "Cu", "Ge", "Cu", "Cu", "Cu", "Cu", "Zr", "Zr", "Ge", "Zr", "Zr", "Zr", "Ge", "Ge", "Cu", "Ge", "Ge", "Si", "Si", "Si", "Si", "Si", "Si", "Ge", "Ge", "Ge", "Ge", "Ge", "Ge", "Si", "Si", "Si", "Si", "Si", "Si", "Ge", "Ge", "Ge", "Ge", "Ge", "Ge", "Si", "Si", "Si", "Si", "Si", "Si", "Ge", "Ge", "Ge", "Ge", "Ge", "Ge", "Si", "Si", "Si", "Si", "Si", "Si", "Ge", "Ge", "Ge", "Ge", "Ge", "Ge", "Si", "Si", "Si", "Si", "Si", "Si", "Ge", "Ge", "Ge", "Ge", "Ge", "Ge", "Si", "Si", "Si", "Si", "Si", "Si", "Ge", "Ge", "Ge", "Ge", "Ge", "Ge", "Si", "Si", "Si", "Si", "Si", "Si", "Cu", "Ge", "Ge", "Ge", "Ge", "Ge", "Zr", "Ge", "Si", "Zr", "Cu", "Si", "Cu", "Zr", "Cu", "Cu", "Si", "Si", "Si", "Zr", "Zr", "Zr", "Si", "Cu", "Cu", "Cu", "Cu", "Cu", "Cu", "Cu", "Cu", "Cu", "Cu", "Cu", "Cu", "Cu", "Cu", "Cu", "Cu", "Cu", "Cu", "Cu", "Cu", "Cu", "Cu", "Cu", "Cu", "Cu", "Zr", "Zr", "Zr", "Zr", "Zr", "Cu", "Cu", "Cu", "Cu", "Cu", "Cu", "Cu", "Cu", "Cu", "Cu", "Cu", "Cu", "Cu", "Cu", "Cu", "Cu", "Cu", "Cu", "Cu", "Cu", "Cu", "Cu", "Cu", "Cu", "Cu", "Zr", "Zr", "Zr", "Zr", "Zr"], "cartesian_positions_angstrom": [[-6.384, -4.847, -15.978], [-5.973, -9.362, -15.766], [-3.138, -3.158, -15.668], [-10.027, -11.609, -15.815], [-2.672, -7.029, -15.724], [-4.09, -1.083, -15.034], [-7.443, -2.033, -15.313], [-3.47, -9.459, -15.111], [-8.118, -6.468, -15.113], [-4.178, -5.276, -14.948], [-7.869, -10.457, -14.789], [-4.216, -11.682, -14.523], [-4.849, -7.625, -14.293], [-5.428, -3.208, -14.386], [-2.092, -4.679, -14.038], [-7.084, -8.169, -13.87], [-9.436, -8.337, -13.816], [-7.766, -4.032, -14.12], [-1.838, -1.874, -13.601], [-6.088, -5.735, -13.47], [-5.752, -10.206, -13.331], [-9.924, -10.719, -13.526], [-3.954, -0.347, -12.867], [-3.193, -6.393, -12.862], [-6.28, -1.358, -13.173], [-8.431, -6.254, -12.717], [-3.69, -8.907, -12.588], [-4.371, -4.204, -12.423], [-7.968, -9.79, -12.309], [-3.983, -11.516, -12.169], [-6.802, -3.828, -11.937], [-5.98, -7.962, -11.32], [-1.851, -3.999, -11.326], [-4.012, -2.263, -10.885], [-9.688, -7.897, -10.778], [-6.216, -11.722, -10.8], [-9.544, -11.667, -10.755], [-7.889, -1.877, -10.963], [-3.896, -5.896, -10.54], [-3.93, -9.829, -10.373], [-7.702, -5.762, -10.493], [-7.823, -9.646, -9.931], [-5.984, -2.09, -9.246], [-2.0, -2.095, -9.167], [-5.771, -5.862, -9.048], [-1.925, -5.793, -9.039], [-5.626, -9.72, -8.91], [-10.092, -9.788, -8.82], [-1.953, -0.05, -7.685], [-5.892, -3.901, -7.678], [-5.869, -0.129, -7.666], [-1.943, -3.891, -7.582], [-9.808, -7.784, -7.58], [-5.845, -7.766, -7.572], [-7.827, -7.837, -6.234], [-7.815, -3.915, -6.231], [-3.912, -7.821, -6.199], [-3.939, -3.907, -6.25], [-3.91, -0.011, -6.273], [0.005, -0.033, -6.278], [-7.841, -5.881, -4.852], [-7.841, -1.96, -4.852], [-3.921, -5.881, -4.852], [-3.921, -1.96, -4.852], [-7.841, -9.802, -4.852], [-3.921, -9.802, -4.852], [-5.881, -9.802, -3.465], [-5.881, -5.881, -3.465], [-9.802, -9.802, -3.465], [-1.96, -5.881, -3.465], [-1.96, -1.96, -3.465], [-5.881, -1.96, -3.465], [-5.881, -7.841, -2.079], [-5.881, -3.921, -2.079], [-9.802, -7.841, -2.079], [-1.96, -3.921, -2.079], [-5.881, -11.762, -2.079], [-9.802, -11.762, -2.079], [-3.921, -11.762, -0.693], [-3.921, -7.841, -0.693], [-7.841, -11.762, -0.693], [-7.841, -7.841, -0.693], [-7.841, -3.921, -0.693], [-3.921, -3.921, -0.693], [-3.921, -9.802, 0.693], [-3.921, -5.881, 0.693], [-7.841, -9.802, 0.693], [-7.841, -5.881, 0.693], [-7.841, -1.96, 0.693], [-3.921, -1.96, 0.693], [-5.881, -1.96, 2.079], [-9.802, -9.802, 2.079], [-1.96, -1.96, 2.079], [-5.881, -9.802, 2.079], [-5.881, -5.881, 2.079], [-1.96, -5.881, 2.079], [-9.802, -11.762, 3.465], [-9.802, -7.841, 3.465], [-5.881, -11.762, 3.465], [-5.881, -7.841, 3.465], [-5.881, -3.921, 3.465], [-1.96, -3.921, 3.465], [-3.921, -3.921, 4.852], [-7.841, -11.762, 4.852], [-7.841, -3.921, 4.852], [-3.921, -11.762, 4.852], [-3.921, -7.841, 4.852], [-7.841, -7.841, 4.852], [-3.968, -1.964, 6.304], [-7.922, -9.803, 6.205], [-7.83, -1.966, 6.3], [-3.996, -9.832, 6.17], [-3.749, -5.838, 6.273], [-7.74, -5.868, 6.238], [-9.947, -10.185, 7.535], [-5.738, -5.925, 7.575], [-1.993, -1.8, 7.686], [-5.909, -9.823, 7.583], [-9.59, -5.462, 7.727], [-5.897, -2.189, 7.85], [-3.505, -2.735, 9.602], [-6.145, -11.663, 9.14], [-1.208, -3.532, 9.182], [-3.124, -8.656, 9.359], [-5.305, -4.313, 9.251], [-5.553, -7.875, 8.955], [-8.114, -9.406, 9.27], [-9.679, -11.903, 9.183], [-9.245, -6.929, 9.463], [-6.912, -2.162, 10.653], [-1.954, -2.612, 11.579], [-1.11, -0.406, 11.588], [-9.908, -7.787, 11.551], [-3.86, -0.273, 11.262], [-5.844, -9.764, 11.694], [-5.94, -4.6, 11.605], [-4.398, -2.809, 11.83], [-8.34, -4.506, 11.72], [-4.425, -7.762, 11.811], [-3.103, -5.234, 11.021], [-10.736, -10.525, 11.413], [-7.04, -7.017, 11.113], [-8.243, -9.434, 11.965], [-8.42, -1.936, 13.582], [-5.758, -1.73, 13.502], [-3.174, -1.825, 13.682], [-5.928, -11.277, 13.653], [-8.432, -6.474, 13.574], [-5.73, -6.463, 13.612], [-7.035, -4.179, 13.714], [-4.444, -4.298, 13.655], [-3.156, -6.618, 13.618], [-9.744, -4.206, 13.627], [-4.448, -9.111, 13.715], [-8.629, -11.109, 13.711], [-9.716, -8.8, 13.761], [-6.989, -8.733, 13.772], [-7.263, 0.266, 13.791], [-7.078, -2.662, 15.558], [-3.192, -0.325, 15.606], [-10.965, -9.778, 15.602], [-7.071, -7.33, 15.674], [-3.144, -5.076, 15.589], [-0.666, -0.372, 15.678], [-8.358, -9.69, 15.669], [-4.492, -7.406, 15.583], [-8.404, -5.034, 15.621], [-4.502, -2.71, 15.562], [-5.78, -5.041, 16.239], [-1.869, -2.706, 16.209], [-5.784, -0.359, 16.172], [-5.775, -9.734, 16.268], [-9.682, -7.37, 16.279], [-5.772, -2.714, 17.795], [-1.856, -0.363, 17.941], [-9.692, -9.76, 17.768], [-5.784, -7.408, 17.969], [-9.686, -5.038, 17.903], [-7.726, -1.505, 17.785], [-7.713, -10.935, 17.805], [-3.815, -8.558, 17.784], [-7.711, -6.187, 17.914], [-3.799, -3.88, 17.814], [-7.737, -3.844, 17.849], [-3.816, -1.526, 17.788], [-11.665, -10.926, 17.802], [-7.733, -8.555, 17.903], [-3.821, -6.226, 17.829], [-5.754, -5.054, 19.158], [-1.834, -2.66, 19.129], [-5.756, -0.354, 18.981], [-5.775, -9.788, 19.211], [-9.707, -7.365, 19.109], [-7.064, -2.547, 19.886], [-3.2, -0.412, 19.967], [-11.044, -9.717, 19.793], [-7.19, -7.305, 20.087], [-3.193, -5.126, 19.933], [-4.528, -7.493, 20.431], [-8.3, -4.823, 20.453], [-4.429, -2.732, 20.291], [-0.45, -0.243, 20.468], [-8.426, -9.81, 20.236]]}}, {"contact_face": "(110)", "contact_strains_percent": [-0.5, -6.2], "area_angstrom2": 92.2, "formula": "Cu76Ge54Si58Zr18", "electron_barrier_eV": 0.37, "hole_barrier_eV": 0.67, "interface_energy_J_per_m2": 0.39, "k_mesh": [4, 2, 1], "largest_force_eV_per_angstrom": 0.06, "relaxation_settled": true, "thickest_mixed_layer_angstrom": 3.2, "contact_atoms": 94, "contact_atoms_over_3.6_angstrom_from_the_semiconductors": 40, "structure_from_the_learned_potential": {"lattice_angstrom": [[7.841, 0.0, 0.0], [0.0, 11.762, 0.0], [2.704, -0.654, 38.756]], "species": ["Cu", "Cu", "Cu", "Cu", "Zr", "Zr", "Zr", "Cu", "Cu", "Cu", "Cu", "Cu", "Cu", "Cu", "Si", "Cu", "Cu", "Cu", "Si", "Cu", "Cu", "Cu", "Cu", "Zr", "Cu", "Cu", "Cu", "Cu", "Si", "Si", "Cu", "Cu", "Zr", "Zr", "Zr", "Ge", "Ge", "Cu", "Ge", "Ge", "Ge", "Ge", "Si", "Si", "Si", "Si", "Si", "Si", "Ge", "Ge", "Ge", "Ge", "Ge", "Ge", "Si", "Si", "Si", "Si", "Si", "Si", "Ge", "Ge", "Ge", "Ge", "Ge", "Ge", "Si", "Si", "Si", "Si", "Si", "Si", "Ge", "Ge", "Ge", "Ge", "Ge", "Ge", "Si", "Si", "Si", "Si", "Si", "Si", "Ge", "Ge", "Ge", "Ge", "Ge", "Ge", "Si", "Si", "Si", "Si", "Si", "Si", "Ge", "Ge", "Ge", "Ge", "Ge", "Ge", "Si", "Si", "Si", "Si", "Si", "Si", "Ge", "Ge", "Ge", "Ge", "Ge", "Ge", "Si", "Si", "Si", "Si", "Si", "Si", "Ge", "Ge", "Ge", "Ge", "Ge", "Ge", "Si", "Si", "Si", "Si", "Si", "Si", "Ge", "Ge", "Ge", "Ge", "Ge", "Ge", "Zr", "Si", "Cu", "Si", "Si", "Zr", "Si", "Cu", "Cu", "Cu", "Si", "Cu", "Cu", "Cu", "Cu", "Cu", "Cu", "Si", "Cu", "Zr", "Zr", "Zr", "Cu", "Cu", "Cu", "Cu", "Cu", "Cu", "Cu", "Cu", "Cu", "Cu", "Cu", "Cu", "Cu", "Cu", "Cu", "Cu", "Cu", "Cu", "Cu", "Zr", "Zr", "Zr", "Cu", "Cu", "Cu", "Cu", "Cu", "Cu", "Cu", "Cu", "Cu", "Cu", "Cu", "Cu", "Cu", "Cu", "Cu", "Zr", "Zr", "Zr", "Cu", "Cu", "Cu", "Cu", "Cu", "Cu"], "cartesian_positions_angstrom": [[3.656, 6.841, -15.787], [1.214, 10.748, -15.763], [6.419, 2.912, -15.655], [6.69, 10.09, -15.525], [6.339, 5.857, -15.463], [1.213, 1.921, -15.58], [3.883, 9.778, -15.685], [3.922, 2.234, -15.447], [1.126, 6.323, -15.342], [7.446, 8.196, -14.24], [2.546, 4.329, -15.419], [5.106, 0.303, -14.91], [2.122, 8.343, -14.296], [7.418, 0.342, -14.234], [4.7, 4.052, -14.245], [4.894, 7.997, -13.941], [0.516, 4.16, -14.055], [2.698, 12.019, -14.078], [5.831, 10.264, -13.402], [5.869, 2.145, -13.27], [0.108, 6.21, -12.85], [0.84, 10.245, -13.279], [2.825, 2.782, -13.28], [2.894, 5.91, -13.248], [0.505, 2.066, -12.788], [5.553, 5.938, -12.802], [3.41, 9.947, -12.912], [4.602, 0.239, -12.261], [6.968, 4.045, -12.101], [1.171, 8.138, -12.13], [7.078, 11.672, -11.853], [4.558, 3.924, -11.829], [6.202, 8.355, -11.522], [2.017, 0.283, -11.39], [1.742, 3.959, -11.0], [7.684, 6.014, -10.45], [4.032, 1.988, -10.624], [3.472, 7.944, -11.611], [3.942, 5.898, -10.532], [3.99, 10.045, -10.496], [0.315, 9.964, -10.498], [7.719, 1.869, -10.413], [1.935, 5.926, -9.084], [1.987, 1.896, -9.068], [2.139, 9.854, -8.976], [5.986, 9.844, -9.096], [5.812, 1.979, -9.016], [5.788, 5.91, -9.008], [1.934, 3.926, -7.68], [1.961, 7.851, -7.636], [5.852, 7.888, -7.639], [5.851, 3.935, -7.633], [5.931, 0.015, -7.654], [2.014, 11.768, -7.547], [3.991, -0.001, -6.225], [3.898, 3.919, -6.261], [3.913, 7.846, -6.236], [0.015, 0.007, -6.23], [-0.026, 3.915, -6.262], [-0.019, 7.846, -6.256], [3.921, 1.96, -4.852], [3.921, 5.881, -4.852], [3.921, 9.802, -4.852], [0.0, 1.96, -4.852], [0.0, 5.881, -4.852], [0.0, 9.802, -4.852], [5.881, 9.802, -3.465], [5.881, 1.96, -3.465], [5.881, 5.881, -3.465], [1.96, 9.802, -3.465], [1.96, 1.96, -3.465], [1.96, 5.881, -3.465], [5.881, 0.0, -2.079], [5.881, 3.921, -2.079], [5.881, 7.841, -2.079], [1.96, 0.0, -2.079], [1.96, 3.921, -2.079], [1.96, 7.841, -2.079], [0.0, 7.841, -0.693], [0.0, 0.0, -0.693], [0.0, 3.921, -0.693], [3.921, 7.841, -0.693], [3.921, 0.0, -0.693], [3.921, 3.921, -0.693], [0.0, 9.802, 0.693], [0.0, 1.96, 0.693], [0.0, 5.881, 0.693], [3.921, 9.802, 0.693], [3.921, 1.96, 0.693], [3.921, 5.881, 0.693], [1.96, 5.881, 2.079], [1.96, 9.802, 2.079], [1.96, 1.96, 2.079], [5.881, 5.881, 2.079], [5.881, 9.802, 2.079], [5.881, 1.96, 2.079], [1.96, 7.841, 3.465], [1.96, 0.0, 3.465], [1.96, 3.921, 3.465], [5.881, 7.841, 3.465], [5.881, 0.0, 3.465], [5.881, 3.921, 3.465], [3.921, 3.921, 4.852], [3.921, 7.841, 4.852], [3.921, 0.0, 4.852], [7.841, 3.921, 4.852], [7.841, 7.841, 4.852], [7.841, 0.0, 4.852], [3.905, 5.876, 6.235], [3.919, 9.808, 6.233], [3.924, 1.963, 6.261], [7.845, 5.865, 6.224], [7.845, 9.807, 6.243], [7.852, 1.962, 6.262], [5.88, 5.884, 7.595], [5.874, 9.825, 7.618], [1.944, 5.871, 7.631], [1.969, 9.805, 7.634], [5.889, 1.946, 7.663], [1.969, 1.94, 7.676], [5.879, 7.839, 8.947], [5.893, 3.944, 9.026], [1.899, 7.829, 8.989], [1.968, 3.922, 9.059], [5.896, 11.754, 9.064], [1.953, 11.743, 9.071], [3.908, 7.681, 10.272], [7.781, 7.947, 10.374], [3.979, 3.941, 10.484], [0.003, 11.72, 10.463], [7.811, 4.023, 10.468], [3.925, 11.674, 10.463], [3.929, 9.532, 11.672], [7.786, 1.942, 11.826], [3.977, 1.936, 11.866], [4.111, 5.969, 11.968], [7.7, 9.803, 11.901], [0.146, 6.177, 11.93], [1.939, 4.141, 12.29], [1.913, 9.385, 13.088], [5.774, 9.084, 13.213], [1.874, 1.645, 13.462], [6.139, 5.996, 13.442], [4.107, 11.407, 13.523], [6.046, 1.631, 13.498], [1.966, 6.995, 13.5], [6.864, 11.154, 14.009], [4.054, 2.967, 14.14], [3.161, 5.099, 14.385], [6.81, 3.679, 14.35], [4.315, 7.366, 14.438], [1.54, 11.266, 14.506], [1.398, 3.498, 15.075], [6.706, 7.694, 15.157], [0.332, 5.652, 15.211], [5.335, 9.577, 15.517], [2.729, 1.519, 15.706], [2.364, 8.952, 15.771], [7.784, 1.265, 15.842], [5.383, 5.244, 15.99], [3.782, 11.181, 16.061], [7.7, 10.048, 16.078], [5.204, 2.159, 16.076], [2.583, 6.277, 16.181], [3.129, 3.704, 16.802], [5.819, 11.503, 16.97], [7.333, 3.659, 16.891], [0.375, 7.452, 16.981], [4.586, 7.69, 16.956], [1.783, 11.505, 17.083], [3.743, 10.053, 18.386], [6.395, 6.166, 18.502], [1.184, 2.205, 18.35], [1.168, 9.535, 18.267], [3.866, 5.667, 18.274], [6.468, 1.75, 18.258], [7.721, 11.53, 18.347], [2.516, 7.622, 18.245], [5.187, 3.709, 18.196], [6.384, 9.064, 18.275], [1.174, 5.157, 18.251], [3.781, 1.247, 18.286], [1.847, 11.504, 19.565], [4.44, 7.589, 19.547], [7.093, 3.686, 19.499], [5.716, 11.527, 19.533], [0.521, 7.566, 19.534], [3.174, 3.656, 19.452], [7.691, 10.064, 20.602], [2.47, 6.124, 20.683], [5.099, 2.252, 20.687], [5.118, 9.564, 20.754], [7.749, 5.648, 20.802], [2.533, 1.749, 20.784], [3.824, 11.547, 20.847], [6.436, 7.613, 20.828], [1.268, 3.729, 20.762], [2.454, 9.088, 20.7], [5.06, 5.15, 20.793], [7.715, 1.245, 20.736], [5.916, 11.464, 22.053], [0.705, 7.527, 22.113], [3.198, 3.684, 22.093], [1.719, 11.537, 22.091], [4.238, 7.62, 22.1], [7.111, 3.621, 22.016]]}, "structure_relaxed_in_r2scan": {"lattice_angstrom": [[7.841, 0.0, 0.0], [0.0, 11.762, 0.0], [2.731, -0.649, 38.76]], "species": ["Cu", "Cu", "Cu", "Cu", "Zr", "Zr", "Zr", "Cu", "Cu", "Cu", "Cu", "Cu", "Cu", "Cu", "Si", "Cu", "Cu", "Cu", "Si", "Cu", "Cu", "Cu", "Cu", "Zr", "Cu", "Cu", "Cu", "Cu", "Si", "Si", "Cu", "Cu", "Zr", "Zr", "Zr", "Ge", "Ge", "Cu", "Ge", "Ge", "Ge", "Ge", "Si", "Si", "Si", "Si", "Si", "Si", "Ge", "Ge", "Ge", "Ge", "Ge", "Ge", "Si", "Si", "Si", "Si", "Si", "Si", "Ge", "Ge", "Ge", "Ge", "Ge", "Ge", "Si", "Si", "Si", "Si", "Si", "Si", "Ge", "Ge", "Ge", "Ge", "Ge", "Ge", "Si", "Si", "Si", "Si", "Si", "Si", "Ge", "Ge", "Ge", "Ge", "Ge", "Ge", "Si", "Si", "Si", "Si", "Si", "Si", "Ge", "Ge", "Ge", "Ge", "Ge", "Ge", "Si", "Si", "Si", "Si", "Si", "Si", "Ge", "Ge", "Ge", "Ge", "Ge", "Ge", "Si", "Si", "Si", "Si", "Si", "Si", "Ge", "Ge", "Ge", "Ge", "Ge", "Ge", "Si", "Si", "Si", "Si", "Si", "Si", "Ge", "Ge", "Ge", "Ge", "Ge", "Ge", "Zr", "Si", "Cu", "Si", "Si", "Zr", "Si", "Cu", "Cu", "Cu", "Si", "Cu", "Cu", "Cu", "Cu", "Cu", "Cu", "Si", "Cu", "Zr", "Zr", "Zr", "Cu", "Cu", "Cu", "Cu", "Cu", "Cu", "Cu", "Cu", "Cu", "Cu", "Cu", "Cu", "Cu", "Cu", "Cu", "Cu", "Cu", "Cu", "Cu", "Zr", "Zr", "Zr", "Cu", "Cu", "Cu", "Cu", "Cu", "Cu", "Cu", "Cu", "Cu", "Cu", "Cu", "Cu", "Cu", "Cu", "Cu", "Zr", "Zr", "Zr", "Cu", "Cu", "Cu", "Cu", "Cu", "Cu"], "cartesian_positions_angstrom": [[3.638, 6.845, -15.798], [1.168, 10.725, -15.756], [6.374, 2.909, -15.657], [6.625, 10.1, -15.561], [6.299, 5.86, -15.48], [1.162, 1.929, -15.581], [3.837, 9.788, -15.691], [3.889, 2.233, -15.446], [1.1, 6.32, -15.342], [7.429, 8.229, -14.246], [2.523, 4.321, -15.412], [5.069, 0.315, -14.9], [2.101, 8.318, -14.303], [7.38, 0.317, -14.236], [4.702, 4.007, -14.211], [4.914, 8.003, -13.961], [0.463, 4.159, -14.068], [2.683, 12.04, -14.08], [5.803, 10.266, -13.439], [5.885, 2.133, -13.268], [0.098, 6.242, -12.88], [0.867, 10.254, -13.285], [2.816, 2.753, -13.258], [2.9, 5.888, -13.286], [0.512, 2.044, -12.807], [5.547, 5.959, -12.795], [3.375, 9.928, -12.917], [4.614, 0.206, -12.251], [6.966, 4.071, -12.108], [1.224, 8.152, -12.109], [7.083, 11.664, -11.855], [4.573, 3.918, -11.831], [6.276, 8.403, -11.559], [2.037, 0.309, -11.393], [1.708, 3.98, -11.04], [7.659, 6.042, -10.473], [4.044, 1.989, -10.616], [3.534, 7.898, -11.655], [3.904, 5.851, -10.534], [3.999, 9.998, -10.502], [0.322, 9.969, -10.456], [7.759, 1.854, -10.415], [1.899, 5.942, -9.064], [1.999, 1.898, -9.034], [2.167, 9.81, -8.972], [5.98, 9.869, -9.062], [5.827, 1.998, -9.019], [5.761, 5.904, -9.012], [1.92, 3.942, -7.677], [1.959, 7.847, -7.608], [5.857, 7.885, -7.656], [5.854, 3.941, -7.629], [5.951, 0.041, -7.647], [2.045, 11.753, -7.57], [4.001, -0.004, -6.221], [3.898, 3.921, -6.26], [3.927, 7.844, -6.232], [0.044, 0.006, -6.235], [-0.027, 3.915, -6.254], [-0.026, 7.843, -6.251], [3.921, 1.96, -4.852], [3.921, 5.881, -4.852], [3.921, 9.802, -4.852], [0.0, 1.96, -4.852], [0.0, 5.881, -4.852], [0.0, 9.802, -4.852], [5.881, 9.802, -3.465], [5.881, 1.96, -3.465], [5.881, 5.881, -3.465], [1.96, 9.802, -3.465], [1.96, 1.96, -3.465], [1.96, 5.881, -3.465], [5.881, 0.0, -2.079], [5.881, 3.921, -2.079], [5.881, 7.841, -2.079], [1.96, 0.0, -2.079], [1.96, 3.921, -2.079], [1.96, 7.841, -2.079], [0.0, 7.841, -0.693], [0.0, 0.0, -0.693], [0.0, 3.921, -0.693], [3.921, 7.841, -0.693], [3.921, 0.0, -0.693], [3.921, 3.921, -0.693], [0.0, 9.802, 0.693], [0.0, 1.96, 0.693], [0.0, 5.881, 0.693], [3.921, 9.802, 0.693], [3.921, 1.96, 0.693], [3.921, 5.881, 0.693], [1.96, 5.881, 2.079], [1.96, 9.802, 2.079], [1.96, 1.96, 2.079], [5.881, 5.881, 2.079], [5.881, 9.802, 2.079], [5.881, 1.96, 2.079], [1.96, 7.841, 3.465], [1.96, 0.0, 3.465], [1.96, 3.921, 3.465], [5.881, 7.841, 3.465], [5.881, 0.0, 3.465], [5.881, 3.921, 3.465], [3.921, 3.921, 4.852], [3.921, 7.841, 4.852], [3.921, 0.0, 4.852], [7.841, 3.921, 4.852], [7.841, 7.841, 4.852], [7.841, 0.0, 4.852], [3.899, 5.875, 6.234], [3.919, 9.808, 6.233], [3.919, 1.968, 6.261], [7.84, 5.866, 6.221], [7.847, 9.81, 6.242], [7.848, 1.963, 6.259], [5.876, 5.891, 7.587], [5.876, 9.818, 7.613], [1.936, 5.886, 7.626], [1.97, 9.81, 7.632], [5.885, 1.943, 7.658], [1.962, 1.948, 7.674], [5.881, 7.836, 8.948], [5.887, 3.949, 9.013], [1.895, 7.84, 8.991], [1.936, 3.936, 9.047], [5.899, 11.751, 9.056], [1.957, 11.753, 9.068], [3.907, 7.686, 10.266], [7.779, 7.935, 10.385], [3.957, 3.954, 10.433], [0.004, 11.712, 10.455], [7.787, 4.033, 10.472], [3.935, 11.675, 10.448], [3.933, 9.54, 11.681], [7.787, 1.943, 11.819], [3.985, 1.94, 11.853], [4.082, 5.972, 11.964], [7.719, 9.802, 11.916], [0.148, 6.167, 11.957], [1.958, 4.111, 12.283], [1.928, 9.36, 13.08], [5.778, 9.093, 13.207], [1.854, 1.631, 13.462], [6.113, 5.989, 13.422], [4.139, 11.397, 13.536], [6.073, 1.599, 13.535], [1.944, 6.979, 13.552], [6.895, 11.138, 14.003], [4.051, 2.958, 14.104], [3.142, 5.071, 14.398], [6.779, 3.671, 14.363], [4.315, 7.4, 14.438], [1.551, 11.264, 14.508], [1.362, 3.481, 15.059], [6.741, 7.71, 15.103], [0.317, 5.618, 15.284], [5.334, 9.575, 15.528], [2.722, 1.535, 15.713], [2.364, 8.971, 15.79], [7.778, 1.242, 15.871], [5.362, 5.26, 15.973], [3.777, 11.196, 16.058], [7.702, 10.042, 16.076], [5.198, 2.158, 16.054], [2.586, 6.288, 16.172], [3.109, 3.698, 16.798], [5.807, 11.49, 16.998], [7.35, 3.683, 16.903], [0.356, 7.451, 16.962], [4.605, 7.699, 16.96], [1.795, 11.502, 17.101], [3.759, 10.044, 18.391], [6.398, 6.163, 18.476], [1.199, 2.221, 18.324], [1.177, 9.52, 18.264], [3.876, 5.662, 18.265], [6.474, 1.756, 18.249], [7.722, 11.532, 18.343], [2.526, 7.618, 18.232], [5.199, 3.71, 18.161], [6.396, 9.067, 18.301], [1.201, 5.178, 18.298], [3.792, 1.246, 18.304], [1.847, 11.497, 19.566], [4.439, 7.578, 19.553], [7.092, 3.689, 19.496], [5.713, 11.522, 19.549], [0.532, 7.55, 19.538], [3.197, 3.648, 19.461], [7.699, 10.056, 20.625], [2.475, 6.109, 20.706], [5.105, 2.244, 20.726], [5.129, 9.551, 20.769], [7.756, 5.641, 20.811], [2.55, 1.745, 20.795], [3.823, 11.531, 20.869], [6.444, 7.603, 20.836], [1.276, 3.726, 20.764], [2.465, 9.084, 20.689], [5.061, 5.163, 20.775], [7.715, 1.262, 20.704], [5.922, 11.473, 22.051], [0.708, 7.525, 22.108], [3.199, 3.698, 22.109], [1.696, 11.552, 22.098], [4.217, 7.608, 22.114], [7.106, 3.618, 22.024]]}}, {"contact_face": "(111)", "contact_strains_percent": [-2.5, -6.2], "area_angstrom2": 92.2, "formula": "Cu79Ge48Si55Zr22", "electron_barrier_eV": 0.39, "hole_barrier_eV": 0.65, "interface_energy_J_per_m2": 0.29, "rough_electron_barriers_at_the_semiconductors_upper_and_lower_faces_from_the_field_in_its_middle_eV": [0.44, 0.34], "depth_of_the_deepest_atom_whose_bonding_differs_from_the_bulks_angstrom": 4.0, "k_mesh": [4, 2, 1], "largest_force_eV_per_angstrom": 0.078, "relaxation_settled": true, "thickest_mixed_layer_angstrom": 3.0, "contact_atoms": 101, "contact_atoms_over_3.6_angstrom_from_the_semiconductors": 46, "structure_from_the_learned_potential": {"lattice_angstrom": [[0.0, 7.841, 0.0], [-11.762, -3.921, 0.0], [0.453, 3.407, 37.275]], "species": ["Cu", "Cu", "Cu", "Cu", "Cu", "Cu", "Cu", "Cu", "Cu", "Cu", "Cu", "Cu", "Cu", "Cu", "Cu", "Cu", "Cu", "Cu", "Cu", "Cu", "Si", "Cu", "Cu", "Si", "Si", "Zr", "Zr", "Si", "Zr", "Si", "Si", "Cu", "Si", "Cu", "Zr", "Zr", "Zr", "Ge", "Cu", "Ge", "Ge", "Ge", "Ge", "Ge", "Si", "Si", "Si", "Si", "Si", "Si", "Ge", "Ge", "Ge", "Ge", "Ge", "Ge", "Si", "Si", "Si", "Si", "Si", "Si", "Ge", "Ge", "Ge", "Ge", "Ge", "Ge", "Si", "Si", "Si", "Si", "Si", "Si", "Ge", "Ge", "Ge", "Ge", "Ge", "Ge", "Si", "Si", "Si", "Si", "Si", "Si", "Ge", "Ge", "Ge", "Ge", "Ge", "Ge", "Si", "Si", "Si", "Si", "Si", "Si", "Ge", "Ge", "Ge", "Ge", "Ge", "Ge", "Si", "Si", "Si", "Si", "Si", "Si", "Ge", "Ge", "Ge", "Ge", "Ge", "Ge", "Si", "Si", "Si", "Si", "Si", "Si", "Zr", "Ge", "Ge", "Ge", "Ge", "Ge", "Ge", "Si", "Zr", "Cu", "Cu", "Cu", "Si", "Cu", "Zr", "Si", "Zr", "Si", "Si", "Si", "Zr", "Zr", "Cu", "Cu", "Cu", "Cu", "Cu", "Cu", "Cu", "Cu", "Cu", "Cu", "Cu", "Cu", "Cu", "Cu", "Cu", "Cu", "Cu", "Cu", "Cu", "Cu", "Cu", "Cu", "Cu", "Cu", "Cu", "Zr", "Zr", "Zr", "Zr", "Zr", "Cu", "Cu", "Cu", "Cu", "Cu", "Cu", "Cu", "Cu", "Cu", "Cu", "Cu", "Cu", "Cu", "Cu", "Cu", "Cu", "Cu", "Cu", "Cu", "Cu", "Cu", "Cu", "Cu", "Cu", "Cu", "Zr", "Zr", "Zr", "Zr", "Zr"], "cartesian_positions_angstrom": [[-6.172, -0.65, -16.164], [-5.136, 4.944, -15.999], [-8.606, 3.238, -15.84], [-11.095, -0.74, -15.824], [-2.886, 4.916, -15.819], [-1.857, 7.098, -15.8], [-0.507, 5.221, -15.798], [-0.519, 1.121, -15.756], [-9.868, 1.214, -15.77], [-9.873, -2.702, -15.749], [-7.518, 1.136, -15.728], [-2.877, 1.448, -15.65], [-5.183, 1.439, -15.612], [-7.452, -2.456, -15.42], [-4.126, -0.719, -14.692], [-1.452, 3.28, -14.596], [-10.831, 3.133, -14.487], [-6.531, 3.334, -14.491], [-4.074, 3.246, -14.262], [-9.034, -0.81, -14.24], [-11.175, 0.686, -13.779], [-6.596, -0.411, -13.786], [-2.08, 0.255, -13.629], [-8.82, 4.486, -13.665], [-5.402, 5.355, -13.717], [-8.477, 1.785, -13.288], [-11.361, -2.2, -13.218], [-5.55, 1.566, -13.224], [-2.658, 5.296, -13.012], [-2.466, 2.38, -12.755], [-0.374, 6.784, -12.602], [-4.524, -0.564, -12.261], [-8.041, -0.454, -11.968], [-0.694, 3.781, -11.82], [-5.972, 3.758, -11.641], [-9.921, 3.766, -11.215], [-2.055, 0.303, -10.85], [-4.53, 1.483, -10.878], [-3.064, 3.365, -10.768], [-8.004, 1.737, -10.596], [-3.874, 5.657, -10.46], [-7.798, -2.231, -10.443], [-11.525, -1.874, -10.444], [-0.18, 5.657, -10.398], [-6.114, 1.852, -9.126], [-5.839, 5.775, -9.074], [-9.872, 1.904, -9.073], [-1.783, 2.223, -9.057], [-9.68, -2.016, -8.978], [-2.038, 6.025, -8.93], [-5.892, 3.822, -7.678], [-5.902, -0.068, -7.685], [-9.797, 3.858, -7.619], [-1.979, 0.2, -7.626], [-9.773, -0.023, -7.629], [-1.929, 4.05, -7.551], [-7.819, -0.005, -6.244], [-7.824, 3.906, -6.247], [-3.955, 0.022, -6.265], [-3.941, 3.904, -6.25], [-0.009, 0.007, -6.25], [0.042, 3.932, -6.218], [-7.841, 1.96, -4.852], [-7.841, -1.96, -4.852], [-3.921, 1.96, -4.852], [-3.921, 5.881, -4.852], [0.0, 1.96, -4.852], [0.0, 5.881, -4.852], [-5.881, -1.96, -3.465], [-5.881, 1.96, -3.465], [-1.96, 5.881, -3.465], [-1.96, 1.96, -3.465], [-9.802, 1.96, -3.465], [-9.802, -1.96, -3.465], [-5.881, 0.0, -2.079], [-5.881, 3.921, -2.079], [-1.96, 0.0, -2.079], [-1.96, 3.921, -2.079], [-9.802, 3.921, -2.079], [-9.802, 0.0, -2.079], [-3.921, 3.921, -0.693], [-3.921, 0.0, -0.693], [0.0, 3.921, -0.693], [0.0, 0.0, -0.693], [-7.841, 0.0, -0.693], [-7.841, 3.921, -0.693], [-3.921, 5.881, 0.693], [-3.921, 1.96, 0.693], [0.0, 5.881, 0.693], [0.0, 1.96, 0.693], [-7.841, 1.96, 0.693], [-7.841, -1.96, 0.693], [-1.96, 1.96, 2.079], [-1.96, 5.881, 2.079], [-9.802, -1.96, 2.079], [-9.802, 1.96, 2.079], [-5.881, -1.96, 2.079], [-5.881, 1.96, 2.079], [-1.96, 3.921, 3.465], [-1.96, 0.0, 3.465], [-9.802, 0.0, 3.465], [-9.802, 3.921, 3.465], [-5.881, 0.0, 3.465], [-5.881, 3.921, 3.465], [0.0, 0.0, 4.852], [0.0, 3.921, 4.852], [-7.841, 3.921, 4.852], [-7.841, 0.0, 4.852], [-3.921, 3.921, 4.852], [-3.921, 0.0, 4.852], [-0.038, 1.969, 6.252], [0.052, 5.889, 6.227], [-7.844, -1.963, 6.186], [-7.804, 1.949, 6.224], [-3.963, 5.852, 6.22], [-3.963, 1.969, 6.362], [-9.802, -1.911, 7.568], [-9.734, 2.002, 7.612], [-1.923, 5.867, 7.592], [-5.928, 5.777, 7.729], [-1.93, 2.138, 7.786], [-6.025, 1.86, 7.914], [-3.882, 3.874, 8.736], [-9.778, 0.027, 8.977], [-9.464, 4.002, 8.95], [-2.31, 0.016, 8.867], [-6.88, -0.216, 9.09], [-6.889, 3.862, 9.097], [-1.344, 4.651, 9.585], [-4.244, 6.406, 9.503], [-1.248, 2.041, 10.66], [-5.542, 4.319, 10.99], [-8.469, -0.067, 11.055], [-10.69, 3.933, 11.052], [-1.163, 7.083, 11.053], [-3.51, 0.139, 11.143], [-6.208, 1.68, 11.181], [-3.746, 2.568, 11.191], [-11.167, 1.029, 11.391], [-8.809, 2.33, 11.273], [-10.414, -1.533, 11.291], [-5.81, -1.116, 11.317], [-3.156, 5.21, 11.764], [-8.113, 4.938, 11.618], [-11.804, -0.762, 13.29], [-0.066, 7.202, 13.234], [-4.76, 3.256, 13.281], [-7.066, -0.628, 13.234], [-2.326, -0.578, 13.305], [-3.576, 1.317, 13.296], [-5.888, 5.214, 13.296], [-2.322, 3.199, 13.243], [-8.302, 1.255, 13.328], [-9.418, -0.713, 13.329], [-4.689, -0.641, 13.327], [-9.53, 3.153, 13.37], [-10.583, -2.684, 13.371], [-7.102, 3.209, 13.352], [-1.14, 5.194, 13.502], [-10.598, 1.267, 14.827], [-8.245, -2.65, 14.705], [-3.55, 5.21, 14.752], [-1.18, 1.296, 14.864], [-5.914, 1.285, 14.761], [-8.275, 2.606, 15.35], [-5.904, -1.298, 15.296], [-1.187, 6.595, 15.36], [-10.615, -1.305, 15.34], [-3.536, 2.633, 15.294], [-1.197, 3.909, 15.841], [-10.607, 3.905, 15.859], [-5.903, 3.921, 15.799], [-3.538, -0.005, 15.819], [-8.246, -0.03, 15.817], [-10.596, 0.012, 17.372], [-8.251, 3.925, 17.39], [-3.549, 3.952, 17.354], [-1.198, 0.02, 17.408], [-5.898, 0.007, 17.312], [-11.775, 1.96, 17.396], [-9.419, -1.968, 17.387], [-4.72, 5.882, 17.39], [-2.362, 1.975, 17.359], [-7.074, 1.952, 17.358], [-9.429, 1.951, 17.407], [-7.081, -1.973, 17.364], [-2.378, 5.888, 17.416], [-11.776, -1.963, 17.403], [-4.726, 1.971, 17.339], [-1.152, 3.936, 18.774], [-10.588, 3.917, 18.826], [-5.915, 3.907, 18.745], [-3.563, 0.044, 18.78], [-8.262, -0.01, 18.785], [-10.602, 1.326, 19.422], [-8.252, -2.597, 19.416], [-3.558, 5.332, 19.474], [-1.204, 1.358, 19.411], [-5.918, 1.274, 19.327], [-3.494, 2.704, 19.805], [-1.182, 6.549, 19.875], [-8.239, 2.603, 19.896], [-5.935, -1.312, 19.838], [-10.592, -1.28, 19.879]]}, "structure_relaxed_in_r2scan": {"lattice_angstrom": [[0.0, 7.841, 0.0], [-11.762, -3.921, 0.0], [0.504, 3.381, 37.372]], "species": ["Cu", "Cu", "Cu", "Cu", "Cu", "Cu", "Cu", "Cu", "Cu", "Cu", "Cu", "Cu", "Cu", "Cu", "Cu", "Cu", "Cu", "Cu", "Cu", "Cu", "Si", "Cu", "Cu", "Si", "Si", "Zr", "Zr", "Si", "Zr", "Si", "Si", "Cu", "Si", "Cu", "Zr", "Zr", "Zr", "Ge", "Cu", "Ge", "Ge", "Ge", "Ge", "Ge", "Si", "Si", "Si", "Si", "Si", "Si", "Ge", "Ge", "Ge", "Ge", "Ge", "Ge", "Si", "Si", "Si", "Si", "Si", "Si", "Ge", "Ge", "Ge", "Ge", "Ge", "Ge", "Si", "Si", "Si", "Si", "Si", "Si", "Ge", "Ge", "Ge", "Ge", "Ge", "Ge", "Si", "Si", "Si", "Si", "Si", "Si", "Ge", "Ge", "Ge", "Ge", "Ge", "Ge", "Si", "Si", "Si", "Si", "Si", "Si", "Ge", "Ge", "Ge", "Ge", "Ge", "Ge", "Si", "Si", "Si", "Si", "Si", "Si", "Ge", "Ge", "Ge", "Ge", "Ge", "Ge", "Si", "Si", "Si", "Si", "Si", "Si", "Zr", "Ge", "Ge", "Ge", "Ge", "Ge", "Ge", "Si", "Zr", "Cu", "Cu", "Cu", "Si", "Cu", "Zr", "Si", "Zr", "Si", "Si", "Si", "Zr", "Zr", "Cu", "Cu", "Cu", "Cu", "Cu", "Cu", "Cu", "Cu", "Cu", "Cu", "Cu", "Cu", "Cu", "Cu", "Cu", "Cu", "Cu", "Cu", "Cu", "Cu", "Cu", "Cu", "Cu", "Cu", "Cu", "Zr", "Zr", "Zr", "Zr", "Zr", "Cu", "Cu", "Cu", "Cu", "Cu", "Cu", "Cu", "Cu", "Cu", "Cu", "Cu", "Cu", "Cu", "Cu", "Cu", "Cu", "Cu", "Cu", "Cu", "Cu", "Cu", "Cu", "Cu", "Cu", "Cu", "Zr", "Zr", "Zr", "Zr", "Zr"], "cartesian_positions_angstrom": [[-6.175, -0.687, -16.155], [-5.163, 4.935, -15.976], [-8.613, 3.213, -15.826], [-11.098, -0.769, -15.833], [-2.901, 4.918, -15.827], [-1.857, 7.085, -15.804], [-0.511, 5.188, -15.816], [-0.521, 1.096, -15.775], [-9.874, 1.179, -15.773], [-9.877, -2.738, -15.732], [-7.518, 1.114, -15.754], [-2.885, 1.415, -15.651], [-5.192, 1.402, -15.591], [-7.457, -2.472, -15.356], [-4.105, -0.757, -14.691], [-1.472, 3.258, -14.601], [-10.874, 3.087, -14.483], [-6.558, 3.314, -14.459], [-4.087, 3.241, -14.293], [-9.033, -0.868, -14.21], [-11.246, 0.664, -13.779], [-6.561, -0.428, -13.794], [-2.095, 0.242, -13.601], [-8.82, 4.428, -13.64], [-5.374, 5.347, -13.67], [-8.508, 1.71, -13.311], [-11.37, -2.239, -13.217], [-5.609, 1.563, -13.202], [-2.629, 5.293, -13.018], [-2.487, 2.371, -12.75], [-0.377, 6.807, -12.572], [-4.501, -0.538, -12.244], [-8.003, -0.517, -11.978], [-0.681, 3.764, -11.823], [-6.061, 3.767, -11.629], [-9.9, 3.777, -11.191], [-2.08, 0.309, -10.85], [-4.547, 1.523, -10.906], [-3.07, 3.399, -10.803], [-8.008, 1.722, -10.608], [-3.872, 5.673, -10.464], [-7.806, -2.222, -10.374], [-11.55, -1.909, -10.443], [-0.177, 5.64, -10.424], [-6.105, 1.834, -9.121], [-5.827, 5.818, -9.051], [-9.884, 1.901, -9.06], [-1.809, 2.231, -9.056], [-9.71, -1.991, -8.959], [-2.03, 5.982, -8.933], [-5.901, 3.835, -7.701], [-5.901, -0.05, -7.653], [-9.806, 3.871, -7.621], [-1.984, 0.194, -7.657], [-9.782, -0.011, -7.61], [-1.934, 4.035, -7.532], [-7.827, -0.006, -6.231], [-7.829, 3.9, -6.248], [-3.935, 0.025, -6.264], [-3.958, 3.901, -6.251], [-0.019, 0.007, -6.261], [0.034, 3.927, -6.204], [-7.841, 1.96, -4.852], [-7.841, -1.96, -4.852], [-3.921, 1.96, -4.852], [-3.921, 5.881, -4.852], [0.0, 1.96, -4.852], [0.0, 5.881, -4.852], [-5.881, -1.96, -3.465], [-5.881, 1.96, -3.465], [-1.96, 5.881, -3.465], [-1.96, 1.96, -3.465], [-9.802, 1.96, -3.465], [-9.802, -1.96, -3.465], [-5.881, 0.0, -2.079], [-5.881, 3.921, -2.079], [-1.96, 0.0, -2.079], [-1.96, 3.921, -2.079], [-9.802, 3.921, -2.079], [-9.802, 0.0, -2.079], [-3.921, 3.921, -0.693], [-3.921, 0.0, -0.693], [0.0, 3.921, -0.693], [0.0, 0.0, -0.693], [-7.841, 0.0, -0.693], [-7.841, 3.921, -0.693], [-3.921, 5.881, 0.693], [-3.921, 1.96, 0.693], [0.0, 5.881, 0.693], [0.0, 1.96, 0.693], [-7.841, 1.96, 0.693], [-7.841, -1.96, 0.693], [-1.96, 1.96, 2.079], [-1.96, 5.881, 2.079], [-9.802, -1.96, 2.079], [-9.802, 1.96, 2.079], [-5.881, -1.96, 2.079], [-5.881, 1.96, 2.079], [-1.96, 3.921, 3.465], [-1.96, 0.0, 3.465], [-9.802, 0.0, 3.465], [-9.802, 3.921, 3.465], [-5.881, 0.0, 3.465], [-5.881, 3.921, 3.465], [0.0, 0.0, 4.852], [0.0, 3.921, 4.852], [-7.841, 3.921, 4.852], [-7.841, 0.0, 4.852], [-3.921, 3.921, 4.852], [-3.921, 0.0, 4.852], [-0.03, 1.968, 6.258], [0.042, 5.896, 6.226], [-7.833, -1.964, 6.206], [-7.786, 1.952, 6.231], [-3.981, 5.853, 6.242], [-3.957, 1.966, 6.373], [-9.801, -1.853, 7.578], [-9.731, 2.037, 7.589], [-1.924, 5.891, 7.596], [-5.927, 5.774, 7.744], [-1.924, 2.126, 7.771], [-6.025, 1.863, 7.935], [-3.896, 3.871, 8.785], [-9.88, 0.096, 8.994], [-9.451, 4.039, 8.934], [-2.327, 0.028, 8.861], [-6.823, -0.225, 9.093], [-6.889, 3.862, 9.162], [-1.346, 4.735, 9.624], [-4.211, 6.312, 9.621], [-1.235, 2.074, 10.599], [-5.488, 4.358, 11.026], [-8.471, -0.101, 11.019], [-10.637, 3.893, 11.051], [-1.127, 7.077, 11.078], [-3.42, 0.096, 11.144], [-6.195, 1.673, 11.239], [-3.725, 2.515, 11.226], [-11.133, 0.98, 11.422], [-8.77, 2.317, 11.308], [-10.432, -1.599, 11.381], [-5.829, -1.098, 11.347], [-3.08, 5.144, 11.837], [-8.074, 4.934, 11.712], [-11.768, -0.818, 13.35], [0.006, 7.126, 13.264], [-4.708, 3.226, 13.295], [-7.014, -0.649, 13.287], [-2.266, -0.627, 13.35], [-3.536, 1.271, 13.318], [-5.836, 5.176, 13.341], [-2.265, 3.137, 13.29], [-8.231, 1.225, 13.36], [-9.379, -0.735, 13.336], [-4.638, -0.683, 13.362], [-9.455, 3.122, 13.406], [-10.53, -2.739, 13.449], [-7.036, 3.185, 13.423], [-1.082, 5.131, 13.564], [-10.534, 1.23, 14.833], [-8.178, -2.667, 14.714], [-3.49, 5.176, 14.777], [-1.126, 1.25, 14.89], [-5.856, 1.253, 14.789], [-8.224, 2.59, 15.409], [-5.856, -1.337, 15.346], [-1.142, 6.55, 15.408], [-10.543, -1.337, 15.393], [-3.496, 2.602, 15.328], [-1.14, 3.855, 15.929], [-10.565, 3.865, 15.934], [-5.842, 3.89, 15.892], [-3.496, -0.045, 15.876], [-8.184, -0.048, 15.886], [-10.545, -0.017, 17.445], [-8.206, 3.895, 17.488], [-3.507, 3.92, 17.434], [-1.154, -0.015, 17.483], [-5.85, -0.025, 17.386], [-11.734, 1.925, 17.481], [-9.373, -1.997, 17.475], [-4.677, 5.854, 17.487], [-2.323, 1.934, 17.434], [-7.027, 1.922, 17.447], [-9.379, 1.924, 17.501], [-7.033, -2.002, 17.452], [-2.33, 5.852, 17.507], [-11.727, -1.998, 17.478], [-4.677, 1.934, 17.412], [-1.119, 3.886, 18.882], [-10.55, 3.876, 18.936], [-5.863, 3.866, 18.851], [-3.52, -0.012, 18.881], [-8.212, -0.058, 18.868], [-10.554, 1.275, 19.511], [-8.204, -2.64, 19.513], [-3.525, 5.292, 19.58], [-1.16, 1.314, 19.493], [-5.86, 1.226, 19.416], [-3.45, 2.64, 19.868], [-1.143, 6.51, 19.946], [-8.192, 2.546, 20.003], [-5.898, -1.356, 19.938], [-10.538, -1.339, 19.962]]}}], "notes_on_the_results": {"notes": ["in all of its cells the two crystals have mixed, so the interface isn't abrupt: the barrier there is that of the mixed layer found, and not of the contact's own crystal and face, and the interface energy includes the heat of that reaction, as far as this thin cell and short search let it go", "the search could add or remove atoms at the chemical potentials given, as if from a reservoir, and the interface energy includes what that gained; had the two crystals been their only source, with pure elements left over, the same cells would give 0.46 J/m², or less if those elements reacted in turn"]}, "run_times": ["structure search with the learned potential PET-MAD, 3 runs (203 to 206 atoms): 1,088 to 1,439 s each on 16 vCPUs (AMD EPYC).", "r²SCAN relaxation in our DFT code, 3 runs (203 to 206 atoms): 764 to 2,429 s each on 16 vCPUs (Intel Xeon).", "r²SCAN single point in our DFT code (203 atoms): 690 s on 60 vCPUs (Intel Xeon).", "r²SCAN single point in our DFT code, 2 runs (204 to 206 atoms): 178 to 291 s each on 60 vCPUs (AMD EPYC, Intel Xeon)."]}